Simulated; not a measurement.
{"formula": "Sr3FeRuO7", "space_group": "I4mm", "property": "magnetic moments under pressure", "method": {"name": "r²SCAN+U (U = 2.5 eV on Fe), from cells of slightly less and more volume with the shape and atoms relaxed, at 0 K", "program": "dft", "known_error": "In our tests of r²SCAN on three strongly magnetic metals, the net moment's fall with pressure was within 12% of the measured one in two of them, but three times too small in YFe₂, and in 29 crystals whose d ln m/d ln V was 1 or more, another meta-GGA found no magnetic order in half, and typically differed by a factor of two in the rest."}, "notes": ["The remaining notes are on the crystal's structure and ground state.", "A non-collinear magnetic order, of which none was calculated, may be lower.", "r²SCAN+U can choose the wrong magnetic order, or give one to a crystal that really has none."], "caution": "The crystal's structure or ground state is in some doubt; see the notes after the results.", "structure": {"cell": {"a": 3.881, "c": 20.977}, "sites": [["Sr", "2a", 0, 0, 0], ["Sr", "2a", 0, 0, 0.1695], ["Sr", "2a", 0, 0, 0.3705], ["Fe", "2a", 0, 0, 0.5772], ["Ru", "2a", 0, 0, 0.7805], ["O", "2a", 0, 0, 0.4837], ["O", "2a", 0, 0, 0.6911], ["O", "2a", 0, 0, 0.8766], ["O", "4b", 0, 0.5, 0.0883], ["O", "4b", 0, 0.5, 0.2835]], "relaxed_in": "r²SCAN+U (U = 2.5 eV on Fe)", "starting_structure": "a calculated one from the Materials Project"}, "values": {"log_moment_slope_with_log_volume": 0.42, "hydrostatic_bulk_modulus_GPa": 118}, "ground_state": {"method": "r²SCAN+U", "program": "dft", "energy_above_hull_meV_per_atom": 40, "magnetic_order": "antiferromagnetic"}, "notes_on_the_results": {"notes": ["With 2% less and more volume (steps of 0.02 in ln V), and the shape and atoms relaxed, in the same magnetic order, the pressure changes by +2.49 and −2.25 GPa, which is a bulk modulus of 118 GPa. Each 1% of volume changes a by 0.22% and c by 0.55%.", "The integral of the spin density's size, which is 0.58 μB per atom, changes by −1.06% when squeezed and by +0.61% when stretched, so d ln m/d ln V is 0.42.", "The remaining notes are on the crystal's structure and ground state.", "Against the structure on which the magnetic orders were first compared, the lowest one's relaxation strains the crystal by up to 1.3% and shifts atoms by up to 0.11 Å.", "The crystal comes out as a metal with its U, which suits insulators: a U favours moments, and an order of charges or orbitals that would open a gap can be missed.", "The ground state leaves out spin–orbit coupling, which is strong on Ru, and can change or remove the moments, and with them the order and any gap."]}, "run_times": {"this_property": ["r²SCAN+U relaxation in a fixed cell, 8 runs (24 atoms, 270 k-points, spin-polarised): from 57 s (5 steps) to 2.3 min (4 steps) on 16 vCPUs, summing to 12 min."]}}